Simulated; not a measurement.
{"formula": "K2ThS3", "space_group": "C2/m", "property": "spin–orbit splittings at the band edges", "method": {"name": "r²SCAN with spin–orbit coupling", "program": "dft", "known_error": "In our tests on 11 semiconductors with no atom heavier than tellurium, r²SCAN's split-off energies were typically 5% under the measured ones (in Carrier and Wei, arXiv:cond-mat/0403409), while its gaps are usually too narrow, and its spin splittings have had only one test against measurement (Sakano et al., arXiv:1205.3005)."}, "notes": ["The bands, and so the gap, were made self-consistent with spin–orbit coupling, with no atom moved.", "The crystal has an inversion, which with time reversal keeps every level twofold, so no band's spins are split.", "Coordinates of k are in the reciprocal axes of the conventional cell.", "The remaining notes are on the crystal's structure and ground state.", "The gap in r²SCAN+rVV10 is typically 20 to 30% too narrow, by our tests."], "structure": {"cell": {"a": 7.395, "b": 12.785, "c": 7.67, "beta": 108.87}, "sites": [["K", "2a", 0, 0, 0], ["K", "2d", 0, 0.5, 0.5], ["K", "4g", 0, 0.3446, 0], ["Th", "4h", 0, 0.1678, 0.5], ["S", "4i", 0.2036, 0, 0.711], ["S", "8j", 0.2431, 0.1845, 0.2858]], "relaxed_in": "r²SCAN+rVV10", "starting_structure": "a calculated one from the Alexandria database"}, "values": {"r²SCAN_gap_without_the_coupling_eV": 3.41, "r²SCAN_gap_with_the_coupling_eV": 3.38, "valence_top_at": "Γ", "conduction_bottom_at": "zone-boundary point k = (0, 1, 0)", "valence_spin_splitting_meV": 0, "valence_spin_splitting_coefficient_α_eV_Å": 0, "conduction_spin_splitting_meV": 0, "conduction_spin_splitting_coefficient_α_eV_Å": 0}, "ground_state": {"method": "r²SCAN+rVV10", "program": "dft", "energy_above_hull_meV_per_atom": 0, "magnetic_order": "none"}, "notes_on_the_results": {"notes": ["Without the coupling, neither edge is a threefold level that lies clear of the other bands, so no split-off energy is given."]}, "run_times": {"this_property": ["r²SCAN single point, 2 runs (12 atoms): 8 s (3×3×3 k-mesh) and 22 s (5×5×5 k-mesh) on 4 vCPUs.", "r²SCAN single point with band energies (12 atoms, 3×3×3 k-mesh, bands at 77 k-points): 22 s on 16 vCPUs (Intel Xeon).", "r²SCAN single point with band energies (12 atoms, 3×3×3 k-mesh, bands at 28 k-points): 11 s on 4 vCPUs (AMD EPYC).", "r²SCAN+SOC single point with band energies (12 atoms, 3×3×3 k-mesh, with a search for the band edges over many further k-points): 10 s on 16 vCPUs (AMD EPYC).", "Together these used 11 vCPU-minutes."]}}